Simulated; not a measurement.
{"formula": "Ni5Rh4Zn", "space_group": "C2/m", "property": "relaxed structure and formation energy", "method": {"name": "r²SCAN", "program": "dft", "known_error": "On magnetic metals in our tests, it missed measured formation enthalpies by 0.08 eV per atom and volumes by 2% on average. Its competing phases and elements may have used any of our builds. Put on one zero, their energies agreed within 0.13 meV per atom in nine of ten, but about one magnetic run in fifty ended in another state."}, "notes": ["A learned potential took the relaxation's first steps, and DFT finished it. No distortion of lower symmetry was looked for, except any that an order of spins or orbitals brings, so the crystal may be unstable against one.", "The hull is built from a list of measured and predicted phases of these elements, in the same method. Most of those were relaxed by a learned potential and then loosely by DFT, which in a few left the potential's cell as it was.", "In our tests the cohesive energies of 22 transition metals missed by 0.4 eV per atom on average, and a compound carries its elements' errors in proportion.", "The states at the Fermi level are averaged over about 0.1 eV.", "A label such as Ni1 counts that element's sites, in the structure's order.", "The formation energy is relative to ferromagnetic fcc Ni, fcc Rh and hcp Zn.", "Our list of phases has no other structure of this formula, so none was compared.", "The calculation leaves out spin–orbit coupling, which is strong on Rh, and can change or remove the moments, and with them the order and any gap.", "r²SCAN can give a metal moments that are too large, or that the real one lacks, and can choose the wrong order."], "values": {"formation_energy_eV_per_atom": -0.025, "energy_above_hull_meV_per_atom": 64, "cohesive_energy_eV_per_atom": 4.67, "band_gap_eV": 0.0, "states_at_fermi_level_per_eV_per_atom": 1.03, "unenhanced_sommerfeld_coefficient_mJ_per_K2_per_mol_of_atoms": 2.43, "density_g_per_cm3": 10.41, "volume_Å3_per_atom": 12.29, "magnetic_order": "ferromagnetic", "kind_of_order_is_decided_in_this_method": true, "net_moment_μB_per_formula_unit": 7.1, "dimensions_of_bonding": 3, "is_polar": false, "nearest_neighbours_Å": {"Ni–Rh": 2.51, "Ni–Ni": 2.54, "Rh–Zn": 2.59}, "neighbours": {"Ni1": "6 Ni (2 at 2.54 and 4 at 2.56 Å), 4 Rh at 2.57 Å and 2 Zn at 2.60 Å [cuboctahedron]", "Ni2": "7 Rh at 2.54 to 2.63 Å and 5 Ni (1 at 2.54, 2 at 2.58 and 2 at 2.63 Å) [cuboctahedron]", "Ni3": "6 Rh at 2.51 to 2.69 Å, 4 Ni (2 at 2.56 and 2 at 2.58 Å) and 2 Zn at 2.63 Å [cuboctahedron]", "Rh1": "7 Ni at 2.55 to 2.61 Å, 1 Zn at 2.59 Å and 4 Rh (2 at 2.60 and 2 at 2.65 Å) [cuboctahedron]", "Rh2": "8 Ni at 2.51 to 2.69 Å, 2 Zn at 2.59 Å and 2 Rh at 2.65 Å [cuboctahedron]", "Zn": "6 Rh at 2.59 Å and 6 Ni (2 at 2.60 and 4 at 2.63 Å) [cuboctahedron]"}, "shortest_distances_of_other_pairs_Å": {"Zn–Zn": 3.68}, "lowest_mixture_of_other_formulas": [{"formula": "Ni4Rh", "space_group": "I4/m", "share_of_atoms": 0.625, "formation_energy_eV_per_atom": -0.002, "structure_is_from": "Alexandria"}, {"formula": "RhZn", "space_group": "Pm-3m", "share_of_atoms": 0.2, "formation_energy_eV_per_atom": -0.436, "structure_is_from": "the Materials Project"}, {"formula": "Rh", "share_of_atoms": 0.175}], "energy_above_that_mixture_meV_per_atom": 64}, "structure": {"cell": {"a": 13.197, "b": 3.677, "c": 5.193, "beta": 102.77}, "sites": [["Ni", "2a", 0, 0, 0], ["Ni", "4i", 0.1975, 0, 0.0965], ["Ni", "4i", 0.3995, 0, 0.7067], ["Rh", "4i", 0.2012, 0, 0.6019], ["Rh", "4i", 0.4017, 0, 0.1906], ["Zn", "2c", 0, 0, 0.5]], "relaxed_in": "r²SCAN", "before_relaxation": {"source": "a calculated one from the Alexandria database", "space_group": "C2/m", "cell": {"a": 13.306, "b": 3.73, "c": 5.203, "beta": 102.72}, "sites": [["Ni", "2a", 0, 0, 0], ["Ni", "4i", 0.1985, 0, 0.103], ["Ni", "4i", 0.4016, 0, 0.7005], ["Rh", "4i", 0.202, 0, 0.6064], ["Rh", "4i", 0.4003, 0, 0.1859], ["Zn", "2c", 0, 0, 0.5]]}}, "run_times": {"relaxation_and_ground_state": ["The learned potential PET-OMat, first guess at the structure, which DFT may not use (10 atoms): 9 s on 4 vCPUs (AMD EPYC).", "r²SCAN single point, 2 runs (10 atoms): 10 s (80 k-points, spin-polarised) and 13 s (405 k-points, light settings) on 4 vCPUs (Intel Xeon).", "r²SCAN single point, 14 runs (10 atoms): from 7 s to 75 s (both of those: 405 k-points, spin-polarised, light settings) on 16 vCPUs, summing to 6.2 min.", "r²SCAN relaxation, 4 runs (10 atoms): from 14 s (336 k-points, 6 steps) to 1.9 min (768 k-points, spin-polarised, 4 steps) on 16 vCPUs, summing to 3.2 min.", "r²SCAN single point with band energies, 2 runs (10 atoms, 768 k-points, bands at 244 k-points, spin-polarised): 50 to 76 s each on 16 vCPUs (Intel Xeon).", "Together these used 3.1 vCPU-hours."]}}